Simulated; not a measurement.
{"formula": "MnGe4Se5", "space_group": "I4", "property": "band gap and magnetic moments under pressure", "method": {"name": "r²SCAN, from cells of slightly less and more volume with the shape and atoms relaxed, at 0 K", "program": "dft", "known_error": "In our tests of r²SCAN on nine mostly stiff crystals without moments, the gap's dE/d ln V was on average 1.0 eV from the measured one and its dE/dP 7 meV per GPa, though a soft crystal's error per GPa can be many times that, and those tests say nothing of a magnet's slopes."}, "notes": ["The remaining notes are on the crystal's structure and ground state.", "r²SCAN can choose the wrong magnetic order, or give one to a crystal that really has none."], "caution": "Some of these results are doubtful; see the notes after them.", "structure": {"cell": {"a": 8.882, "c": 5.713}, "sites": [["Mn", "2a", 0, 0, 0], ["Ge", "8c", 0.1099, 0.2924, 0.4809], ["Se", "2a", 0, 0, 0.5217], ["Se", "8c", 0.1002, 0.2871, 0.0315]], "relaxed_in": "r²SCAN", "starting_structure": "a calculated one from the Alexandria database"}, "values": {"gap_slope_with_pressure_meV_per_GPa": null, "gap_slope_with_log_volume_eV": null, "least_direct_gap_slope_with_log_volume_eV": null, "log_moment_slope_with_log_volume": null, "hydrostatic_bulk_modulus_GPa": null}, "ground_state": {"method": "r²SCAN", "program": "dft", "energy_above_hull_meV_per_atom": 87, "band_gap_eV": 0.84, "magnetic_order": "antiferromagnetic"}, "notes_on_the_results": {"notes": ["Under pressure the cell has a strain that costs next to nothing, so no slope is given.", "Its elastic constants didn't settle whether the structure is mechanically stable, and these results are for it with its symmetry kept.", "The remaining notes are on the crystal's structure and ground state.", "Without a U, the gap in r²SCAN of a compound with moments on an open d shell can be several times too narrow."]}, "run_times": {"this_property": ["r²SCAN relaxation in a fixed cell, 7 runs (20 atoms, 120 k-points, spin-polarised): from 2.6 min (5 steps) to 5.4 min (10 steps) on 16 vCPUs, summing to 27 min."]}}